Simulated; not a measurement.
{"formula": "BaGe2", "space_group": "P4_332", "property": "electric field gradients and quadrupole couplings", "method": {"name": "r²SCAN", "program": "dft", "known_error": "In our tests on 74 crystals, 83 quadrupole couplings of various elements lay typically 10% from the measured ones, and within 25% four times in five, though small ones can be far off."}, "notes": ["The gradients are for atoms at rest. Vzz is the tensor's principal value of largest size. A coupling is the size of eQVzz/h, for the isotope's tabulated quadrupole moment Q (Stone, IAEA, INDC(NDS)-0833, 2021)."], "caution": "The crystal's structure or ground state is in some doubt; see the notes after the results.", "values": {"sites": {"Ba": {"Vzz_1e21_V_per_m2": 4.6, "asymmetry": 0.0, "Vzz_axis": "along ⟨111⟩ (towards a neighbouring Ge)", "isotope": "137Ba", "quadrupole_coupling_size_MHz": 26.3, "highest_NQR_line_MHz": 13.1}, "Ge": {"Vzz_1e21_V_per_m2": -11.7, "asymmetry": 0.0, "isotope": "73Ge", "quadrupole_coupling_size_MHz": 55.6, "highest_NQR_line_MHz": 9.27}}}, "structure": {"cell": {"a": 6.944}, "sites": [["Ba", "4a", 0.125, 0.125, 0.125], ["Ge", "8c", 0.426, 0.426, 0.426]], "relaxed_in": "r²SCAN", "starting_structure": "a calculated one from the Alexandria database"}, "ground_state": {"method": "r²SCAN", "program": "dft", "energy_above_hull_meV_per_atom": 50, "magnetic_order": "none"}, "notes_on_the_results": {"notes": ["Among the atoms of Ba, Vzz lies along 4 different directions.", "The remaining notes are on the crystal's structure and ground state.", "The crystal lies 50 meV per atom above another structure of this formula, one from the Materials Project in space group Pnma.", "In r²SCAN, a gap as narrow as this crystal's is often half the real one, or less."]}, "run_times": {"this_property": ["r²SCAN single point with electric field gradients (12 atoms, 108 k-points): 7 s on 4 vCPUs (AMD EPYC)."]}}